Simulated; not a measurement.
{"material": "AlN with Y on 8.33% of the cation sites, as a (0001) film at -3% biaxial strain", "series": ["AlN with 4 X on cation sites, in a cell of 48 formula units, as a film at -3% strain: the element X changes", "AlN with 4 Y on cation sites, in a cell of 48 formula units, as a film: the strain changes", "Wurtzites with 4 Y on cation sites, in a cell of 48 formula units, as a film at -3% strain: the host changes", "AlN with n Y on cation sites, in a cell of 48 formula units, as a film at -3% strain: the number n changes"], "method": "Plane-wave PAW DFT in our DFT code, with static nuclei, in a neutral periodic cell of 48 formula units, Al44Y4N48. Structures were searched with the learned potential PET-MAD, which also proposed the steps, and relaxed on r²SCAN+rVV10's forces at the k-point (¼, ¼, ¼). Values in r²SCAN, PBEsol and LDA are each relaxed again in that functional, on its own lattice, and HSE06's are single points on the r²SCAN+rVV10 structures. Energies, gaps and charges are taken on four k-points that include Γ, after a search for lower electronic states, which also tries spin in the main method, and in the others if the gap is narrow. A gap is between the last filled and the first empty level there, a defect's included. The smooth cutoff is centred at 570 eV, or 510 eV in HSE06. The film is a bulk cell with no surfaces, whose plane is held at this strain from the same composition's stress-free wurtzite phase (positive is tensile). Its height is free. The cations are in one fixed quasi-random arrangement. Coordinations are Hoppe's effective ones, with their weighted bond lengths. The layered structure is the wurtzite's own cell, relaxed with each column's mean buckling held at zero, so it needn't be a minimum. Two cells' levels are lined up by the mean electrostatic potential at their N atoms. There is no vibrational, surface or interface energy.", "known_errors": ["The checks against measurements give mean differences, for r²SCAN+rVV10 unless another method is named. Our marks were set beforehand. A value's is in brackets, and changes between compositions or stresses have to be within 50% of their size, with 80% going the right way.", "The lattice constant a, against AlScN and GaScN films: 0.8% off on 13 values (mark 1%); the changes are 31% off; 9 of 9 go the right way. This met our marks.", "The ratio c/a, against AlScN, AlBN, GaScN and ZnMgO films: 0.9% off on 20 values (mark 1.5%); the changes are 33% off; 12 of 12 go the right way. This met our marks.", "The HSE06 gap, against AlScN, AlBN, AlYN and ZnMgO films: 12% off on 13 values (mark 10%); the changes are 39% off; 7 of 8 go the right way. This missed our marks.", "The dopant's share past which rock salt is lower than wurtzite, against where it first appears in films: 33% off on 4 values (mark 25%). This missed our marks. It's 49% against 35 to 40% in AlScN, 37% against 58% in ZnMgO, and 19% against 30% in AlCrN.", "Other dopants weren't checked, nor the effects of vacancies or strain.", "VASP's r²SCAN+rVV10 differs by 1% on 7 energies (of 339 meV per formula unit on average).", "In undoped crystals, on 33 energies (of 350 meV per formula unit on average), the differences from the RPA are 3% for r²SCAN+rVV10, 5% for r²SCAN, 9% for PBEsol, 6% for LDA and 4% for HSE06.", "A doped cell's stress-free phases are searched twice, the second time harder. So a lower form may remain.", "Another quasi-random arrangement of the dopants changed 36 energies between phases by 5% on average, and 27 meV per formula unit at most."], "energy_over_the_wurtzite_phase_meV_per_formula_unit": {"layered hexagonal (held flat)": {"r²SCAN+rVV10": 624.1, "r²SCAN": 605.8, "PBEsol": 599.0, "LDA": 623.1, "HSE06": 608.1, "methods_agree_on_the_sign": "yes"}}, "lowest_of_these": {"r²SCAN+rVV10": "wurtzite", "r²SCAN": "wurtzite", "PBEsol": "wurtzite", "LDA": "wurtzite", "HSE06": "wurtzite"}, "changes": {"from": "AlN with Y on 8.33% of the cation sites, as a (0001) film at 0% biaxial strain", "the layered hexagonal (held flat) phase's energy over the wurtzite phase's, in meV per formula unit": {"r²SCAN+rVV10": 216.1, "r²SCAN": 193.7, "PBEsol": 232.5, "LDA": 248.2, "HSE06": 206.6, "methods_agree_on_the_sign": "yes"}, "the wurtzite phase's gap, in eV": {"r²SCAN+rVV10": 0.19, "r²SCAN": 0.19, "PBEsol": 0.17, "LDA": 0.17, "HSE06": 0.2, "methods_agree_on_the_sign": "yes"}, "the wurtzite phase's last filled and first empty levels, in eV": {"HSE06": [-0.03, 0.17]}}, "phases": {"wurtzite": {"search": "PET-MAD relaxed 17 starts, of which 17 kept this phase, and r²SCAN+rVV10 refined 1.", "r²SCAN+rVV10": {"a_A": 3.071, "c_A": 5.123, "c_over_a": 1.668, "mean_u": 0.3749, "least_and_most_buckling_of_a_column_A": [0.48, 0.71], "volume_per_cation_site_A3": 20.93, "by_element": {"Al": {"coordination": 4.0, "bond_A": 1.873, "bader_charge_e": 2.5}, "Y": {"coordination": 4.0, "bond_A": 2.159, "bader_charge_e": 1.95}, "N": {"coordination": 3.8, "bond_A": 1.88, "bader_charge_e": -2.45}}, "mean_stress_in_the_plane_GPa": -13.8}, "r²SCAN": {"a_A": 3.075, "c_A": 5.129}, "PBEsol": {"a_A": 3.079, "c_A": 5.135}, "LDA": {"a_A": 3.055, "c_A": 5.095}, "gap_eV": {"r²SCAN+rVV10": 4.37, "r²SCAN": 4.39, "PBEsol": 3.67, "LDA": 3.89, "HSE06": 5.16}}, "layered hexagonal (held flat)": {"r²SCAN+rVV10": {"a_A": 3.071, "c_A": 5.58, "c_over_a": 1.817, "mean_u": 0.5, "least_and_most_buckling_of_a_column_A": [0.0, 0.0], "volume_per_cation_site_A3": 22.79, "by_element": {"Al": {"coordination": 3.4, "bond_A": 1.809, "bader_charge_e": 2.49}, "Y": {"coordination": 4.0, "bond_A": 2.196, "bader_charge_e": 2.01}, "N": {"coordination": 3.2, "bond_A": 1.811, "bader_charge_e": -2.45}}, "mean_stress_in_the_plane_GPa": -20.6}, "r²SCAN": {"a_A": 3.075, "c_A": 5.648}, "PBEsol": {"a_A": 3.079, "c_A": 5.562}, "LDA": {"a_A": 3.055, "c_A": 5.498}, "gap_eV": {"r²SCAN+rVV10": 2.72, "r²SCAN": 2.71, "PBEsol": 2.19, "LDA": 2.34, "HSE06": 3.41}, "last_filled_and_first_empty_levels'_shifts_from_the_wurtzite_phase_eV": {"HSE06": [0.41, -1.34]}}}, "r²SCAN+rVV10_structure_of_the_wurtzite_phase": {"cell_A": [[9.214, 0.0, 0.0], [0.0, 10.639, 0.0], [0.0, 0.0, 10.247]], "fractional_positions": {"Al": "0.9982 0.0026 0.9998; 0.1645 0.2510 0.9987; 0.0017 0.1678 0.2493; 0.1586 0.4158 0.2461; 0.9942 0.9988 0.4986; 0.1589 0.2519 0.4979; 0.9994 0.1666 0.7483; 0.1616 0.4174 0.7553; 0.9975 0.5011 0.9994; 0.1636 0.7500 0.0011; 0.0026 0.6679 0.2484; 0.1609 0.9170 0.2440; 0.9928 0.4983 0.5004; 0.1591 0.7541 0.4979; 0.0018 0.6649 0.7497; 0.1604 0.9147 0.7577; 0.3319 0.0006 0.9995; 0.5005 0.2463 0.0090; 0.3291 0.1722 0.2453; 0.5068 0.4093 0.2441; 0.5076 0.2456 0.4902; 0.3297 0.1604 0.7545; 0.3293 0.5033 0.0116; 0.4967 0.7519 0.9939; 0.3282 0.6781 0.2469; 0.5002 0.9212 0.2411; 0.5054 0.7542 0.5089; 0.3270 0.6716 0.7547; 0.5014 0.9161 0.7580; 0.6687 0.0014 0.9983; 0.8332 0.2498 0.9985; 0.6709 0.1634 0.2490; 0.8371 0.4113 0.2507; 0.6756 0.9954 0.4969; 0.8334 0.2480 0.4982; 0.6678 0.1574 0.7449; 0.8392 0.4148 0.7508; 0.6705 0.4992 0.0046; 0.8373 0.7532 0.9946; 0.8396 0.9212 0.2474; 0.6779 0.4963 0.5059; 0.8374 0.7501 0.5090; 0.6713 0.6690 0.7488; 0.8361 0.9172 0.7502", "Y": "0.3365 0.0008 0.4992; 0.5010 0.4062 0.7601; 0.3322 0.5016 0.4860; 0.6650 0.6730 0.2566", "N": "0.0007 0.0061 0.1837; 0.1639 0.2522 0.1821; 0.9978 0.1630 0.4370; 0.1383 0.4079 0.4260; 0.0004 0.0012 0.6862; 0.1674 0.2504 0.6877; 0.9995 0.1677 0.9341; 0.1655 0.4179 0.9423; 0.9966 0.5024 0.1843; 0.1629 0.7509 0.1842; 0.9974 0.6632 0.4374; 0.1438 0.9116 0.4259; 0.0004 0.4988 0.6871; 0.1631 0.7532 0.6859; 0.0008 0.6656 0.9343; 0.1630 0.9164 0.9430; 0.3295 0.0043 0.1904; 0.5023 0.2421 0.1902; 0.3298 0.1920 0.4257; 0.5291 0.4074 0.4301; 0.3292 0.9934 0.7138; 0.4969 0.2198 0.6716; 0.3334 0.1697 0.9401; 0.4968 0.4168 0.9718; 0.3326 0.5031 0.2041; 0.4792 0.7625 0.1720; 0.3350 0.6978 0.4302; 0.5267 0.9066 0.4229; 0.3159 0.5093 0.6985; 0.4978 0.7508 0.6951; 0.3296 0.6671 0.9397; 0.5019 0.9198 0.9406; 0.6708 0.9999 0.1828; 0.8358 0.2471 0.1855; 0.6726 0.1595 0.4342; 0.8347 0.4128 0.4365; 0.6682 0.9923 0.6848; 0.8314 0.2483 0.6859; 0.6650 0.1685 0.9334; 0.8336 0.4153 0.9358; 0.6736 0.4842 0.1837; 0.8541 0.7622 0.1763; 0.6692 0.6643 0.4697; 0.8358 0.9114 0.4352; 0.6856 0.5055 0.6876; 0.8391 0.7526 0.6932; 0.6672 0.6666 0.9398; 0.8338 0.9199 0.9342"}}, "run_times": ["one phase's search with PET-MAD, and its r²SCAN+rVV10 relaxations in our DFT code (96 atoms): 152 s on 4 vCPUs (AMD EPYC).", "one phase's search with PET-MAD, and its r²SCAN+rVV10 relaxations in our DFT code (96 atoms): 111 s on 8 vCPUs (AMD EPYC).", "one phase's r²SCAN+rVV10 relaxations in our DFT code as a clamped film, with starts and steps from PET-MAD (96 atoms): 234 s on 8 vCPUs (Intel Xeon).", "one route's r²SCAN+rVV10 relaxations and elastic bands in our DFT code, with starts and steps from PET-MAD (96 atoms): 1,990 s on 8 vCPUs (AMD EPYC 9755).", "r²SCAN+rVV10 single points in our DFT code, with a search for lower electronic states and Bader charges (96 atoms): 523 s on 8 vCPUs (AMD EPYC 9755).", "the phases, bands and saddle relaxed again in r²SCAN, in our DFT code, with steps from PET-MAD (96 atoms): 3,574 s on 8 vCPUs (AMD EPYC 9755).", "r²SCAN single points in our DFT code, with a search for lower electronic states (96 atoms): 196 s on 8 vCPUs (AMD EPYC 9755).", "the phases, bands and saddle relaxed again in PBEsol, in our DFT code, with steps from PET-MAD (96 atoms): 1,658 s on 8 vCPUs (AMD EPYC 9755).", "PBEsol single points in our DFT code, with a search for lower electronic states (96 atoms): 45 s on 8 vCPUs (AMD EPYC 9755).", "the phases, bands and saddle relaxed again in LDA, in our DFT code, with steps from PET-MAD (96 atoms): 1,257 s on 8 vCPUs (AMD EPYC 9755).", "LDA single points in our DFT code, with a search for lower electronic states (96 atoms): 45 s on 8 vCPUs (AMD EPYC 9755).", "HSE06 single points in our DFT code, with a search for lower electronic states (96 atoms): 24 s on one H100."]}